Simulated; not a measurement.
{"formula": "Sb2Se3", "space_group": "C2/m", "property": "Mössbauer parameters", "of": {"nucleus": "121Sb"}, "method": {"name": "r²SCAN+rVV10", "program": "dft", "known_error": "In our tests its isomer shifts missed 16 measured ones by 0.5 mm/s on average, and its quadrupole couplings missed 83 measured ones of various elements, three of them Sb's, by 10% in the median."}, "notes": ["The parameters are for atoms at rest. Velocities are for the γ ray of 37.13 keV. The coupling is eQVzz, for the ground level's tabulated quadrupole moment Q of −543 mb (Stone, IAEA, INDC(NDS)-0833, 2021). A site's number counts its element's sites in the structure's order.", "The isomer shift is against InSb, from the density at the nucleus by a straight line that is fitted to the measured shifts of 16 sites. In our tests that line put InSb itself at +0.47 mm/s, and not at zero. How well it ranks similar crystals hasn't been tested.", "Spin–orbit coupling is left out, which can move the gradients at and beside Sb. In our tests it moved some heavy elements' by next to nothing, and Bi's in Bi₂Se₃ by over half.", "Where the asymmetry is near 1, the signs and Vzz's axis say little.", "The remaining notes are on the crystal's structure and ground state.", "Without spin–orbit coupling, a narrow gap in r²SCAN+rVV10 of a compound of Sb, Te, Hg or Tl can be too wide as well as too narrow."], "caution": "The crystal's structure or ground state is in some doubt; see the notes after the results.", "structure": {"cell": {"a": 14.096, "b": 4, "c": 9.913, "beta": 96.68}, "sites": [["Sb", "4i", 0.1142, 0, 0.4524], ["Sb", "4i", 0.3044, 0, 0.8632], ["Se", "4i", 0.1245, 0, 0.9616], ["Se", "4i", 0.2761, 0, 0.3452], ["Se", "4i", 0.4689, 0, 0.7088]], "relaxed_in": "r²SCAN+rVV10", "starting_structure": "a guess, made by putting other elements into another crystal's structure, and relaxing or resizing it with learned potentials"}, "values": {"sites": {"Sb1": {"isomer_shift_mm_per_s": -5.35, "quadrupole_coupling_mm_per_s": 7.67, "Vzz_1e21_V_per_m2": -17.5, "asymmetry": 0.08, "Vzz_axis": "at 32° to its shortest bond (to Se)"}, "Sb2": {"isomer_shift_mm_per_s": -7.51, "quadrupole_coupling_mm_per_s": -0.97, "Vzz_1e21_V_per_m2": 2.22, "asymmetry": 0.81, "Vzz_axis": "at 70° to its shortest bond (to Se)"}}, "mean_isomer_shift_mm_per_s": -6.43}, "ground_state": {"method": "r²SCAN+rVV10", "program": "dft", "energy_above_hull_meV_per_atom": 16, "magnetic_order": "none"}, "notes_on_the_results": {"notes": ["By Löwdin's projections, Sb1's valence shell holds 1.86 s and 2.58 p electrons, of which the p orbital along the axis of Vzz holds 0.95 electrons, and the two across it 0.81 each on average; Sb2's valence shell holds 1.94 s and 2.44 p electrons, of which the p orbital along the axis of Vzz holds 0.80 electrons, and the two across it 0.82 each on average. These counts move charge from anions to cations, so they compare only between sites with like neighbours, and to about 0.03 electron. In our tests an imbalance of under 0.2 electron followed the gradient poorly. In a few test crystals an s electron was worth about −19 mm/s of shift, and a p electron +1.", "The remaining notes are on the crystal's structure and ground state.", "The crystal lies 16 meV per atom above another structure of this formula, a measured one (COD 1537807) in space group Pnma, whose strongest bonds, judged by their lengths, form chains."]}, "run_times": {"this_property": ["r²SCAN+rVV10 single point with electric field gradients (10 atoms, 144 k-points): 13 s on 16 vCPUs (AMD EPYC).", "r²SCAN+rVV10 single point (10 atoms, 144 k-points): 12 s on 16 vCPUs (AMD EPYC).", "Together these used 6.7 vCPU-minutes."]}}